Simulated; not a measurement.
{"formula": "K2AsS3", "space_group": "C2/m", "property": "effective masses", "method": {"name": "r²SCAN+rVV10 without spin–orbit coupling or phonons, as the bare bands' conductivity masses, averaged over each edge's carriers at 300 K", "program": "The DFT code and BoltzTraP2 26.3.1", "known_error": "We have no test on bands as narrow as its holes', whose masses depend strongly on the functional, and whose real carriers often hop as small polarons, while in our tests the electrons' masses of 12 semiconductors were 8% off HSE06's."}, "notes": ["A carrier's mass is the harmonic mean over directions.", "The distance to the next band is the least at one k-point, among the states within 0.1 eV of the edge.", "Coordinates of k are in the reciprocal axes of the conventional cell.", "The remaining notes are on the crystal's structure and ground state.", "The gap in r²SCAN+rVV10 is typically 20 to 30% too narrow, by our tests."], "caution": "Some of these results are doubtful; see the notes after them.", "structure": {"cell": {"a": 7.521, "b": 12.078, "c": 8.29, "beta": 106.99}, "sites": [["K", "4g", 0, 0.1571, 0], ["K", "4h", 0, 0.3054, 0.5], ["As", "4i", 0.443, 0, 0.8408], ["S", "4i", 0.3127, 0, 0.2452], ["S", "8j", 0.2198, 0.3516, 0.2284]], "relaxed_in": "r²SCAN+rVV10", "starting_structure": "a calculated one, made by putting other elements into a structure from the Materials Project or the Crystallography Open Database and relaxing it with the learned potential PET-OMat"}, "values": {"electron_mass_mₑ": 1.2, "electron_masses_by_direction_mₑ": {"along b": 0.96, "at 12° from [101]": 0.98, "at 6° from [10−1]": 2.8}, "electron_density_of_states_mass_mₑ": 1.3, "effective_density_of_conduction_states_at_300_K_per_cm3": 3.5e+19, "conduction_bottom_at": "zone-boundary point k = (0, 0, 0.5)", "distance_to_the_next_conduction_band_eV": 1.09, "hole_mass_mₑ": 3.3, "hole_masses_by_direction_mₑ": {"along b": 2.3, "at 8° from c": 2.7, "at 8° from the normal to the bc plane": 8.2}, "hole_density_of_states_mass_mₑ": 5.1, "effective_density_of_valence_states_at_300_K_per_cm3": 2.9e+20, "valence_top_at": "zone-boundary point k = (0, 1, 0)", "distance_to_the_next_valence_band_eV": 0.0}, "ground_state": {"method": "r²SCAN+rVV10", "program": "dft", "energy_above_hull_meV_per_atom": 33, "magnetic_order": "none"}, "notes_on_the_results": {"notes": ["HSE06 puts the valence top at zone-boundary point k = (0.5, 0.5, −0.5), so the holes' masses may differ from these."]}, "run_times": {"this_property": ["r²SCAN+rVV10 single point with band energies, 5 runs (12 atoms, 24 k-points): from 10 s (bands at 55 k-points) to 30 s (bands at 291 k-points) on 16 vCPUs, summing to 92 s.", "BoltzTraP2, band interpolation and Boltzmann transport (12 atoms, 6 bands, 574 irreducible k-points): 10 s on 4 vCPUs (AMD EPYC).", "Together these used 25 vCPU-minutes."]}}